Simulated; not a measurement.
{"formula": "C7H6AgF3N4O3S", "space_group": "P2_1", "property": "band gap", "method": {"name": "HSE06, without phonons or spin–orbit coupling, but for the values that name the coupling", "program": "dft", "known_error": "In our tests on crystals other than halides to which it gave 4 to 6 eV, HSE06 missed 14 measured band gaps by 0.4 eV on average, nearly always too narrow, and 28 edges of absorption by as much, either way."}, "notes": ["HSE06's band edges were sought on its k-mesh, at points where the ground state's bands lie at or near their edges, and where its own levels pointed to a narrower gap. So a place that symmetry doesn't fix is usually taken from those bands, and is only rough.", "Coordinates of k are in the reciprocal axes of the conventional cell."], "caution": "The crystal's structure or ground state is in some doubt; see the notes after the results.", "values": {"band_gap_eV": 4.67, "gap_type": "indirect", "valence_top_at": "Γ", "conduction_bottom_at": "near k = (0.5, 0.38, −0.5)", "least_direct_gap_eV": 4.89, "least_direct_gap_at": "near k = (0.5, 0.38, −0.5)", "band_gap_with_spin_orbit_eV": 4.66}, "structure": {"cell": {"a": 8.517, "b": 6.419, "c": 9.996, "beta": 90.56}, "sites": [["Ag", "2a", -0.0119, -0.0185, 0.2642], ["C", "2a", 0.0569, 0.4678, 0.1666], ["C", "2a", 0.0773, 0.4719, 0.4232], ["C", "2a", 0.0051, 0.9586, 0.6993], ["C", "2a", 0.0274, 0.964, 0.9549], ["C", "2a", 0.2123, 0.492, 0.1292], ["C", "2a", 0.162, -0.052, 0.6628], ["C", "2a", 0.4672, 0.3191, 0.7107], ["O", "2a", 0.2904, -0.0235, 0.1681], ["O", "2a", 0.4599, 0.669, 0.8397], ["O", "2a", 0.391, 0.1542, 0.3678], ["N", "2a", 0.0696, 0.4838, 0.9421], ["N", "2a", 0.022, 0.9731, 0.4746], ["N", "2a", 0.2151, 0.4998, -0.0046], ["N", "2a", 0.1668, -0.0436, 0.5288], ["H", "2a", 0.2023, 0.478, 0.4409], ["H", "2a", 0.1518, 0.949, 0.9735], ["H", "2a", 0.3084, 0.538, 0.9369], ["H", "2a", 0.3188, 0.5036, 0.1874], ["H", "2a", 0.268, -0.066, 0.7221], ["H", "2a", 0.2615, -0.0086, 0.4708], ["S", "2a", 0.4259, 0.0567, 0.2401], ["F", "2a", 0.3371, 0.3667, 0.641], ["F", "2a", 0.4437, 0.6954, 0.3653], ["F", "2a", 0.4249, 0.2109, 0.8194]], "relaxed_in": "r²SCAN+rVV10", "starting_structure": "a measured one from the Crystallography Open Database"}, "ground_state": {"method": "r²SCAN+rVV10", "program": "dft", "energy_above_hull_meV_per_atom": 297, "band_gap_eV": 3.82, "magnetic_order": "none"}, "notes_on_the_results": {"notes": ["The gap with spin–orbit coupling is HSE06's, less the 0.01 eV that the coupling takes from the gap in r²SCAN on this structure.", "The remaining notes are on the crystal's structure and ground state.", "The crystal's relaxation moved far from the starting structure.", "Its volume ends 7% smaller than in the measured structure from which it began. The calculation leaves out thermal and zero-point expansion."]}, "run_times": {"this_property": ["HSE06 single point with band energies (50 atoms, 12 k-points, bands at 9 k-points): 62 s on 16 vCPUs (AMD EPYC).", "r²SCAN single point, 2 runs (50 atoms): 13 s (24 k-points) and 27 s (72 k-points) on 16 vCPUs (AMD EPYC).", "r²SCAN single point with band energies, 2 runs (50 atoms, 24 k-points): 37 s (bands at 61 k-points) and 43 s (bands at 44 k-points) on 16 vCPUs (AMD EPYC).", "r²SCAN+SOC single point with band energies (50 atoms, 24 k-points, with a search for the band edges over many further k-points): 2.7 min on 16 vCPUs (AMD EPYC).", "Together these used 91 vCPU-minutes.", "Of these, the runs added for a study of the band edges with spin–orbit coupling (methods run: r²SCAN, r²SCAN+SOC) used 75 vCPU-minutes.", "A calculation may also rest on runs that weren't added for it."]}}